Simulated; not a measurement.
{"formula": "K2SrP4O12", "space_group": "I-4", "property": "point defect", "of": {"defect": "Ba on K's site"}, "method": {"name": "HSE06 supercell at one k-point, with the atoms held where r²SCAN left them after a search in PBEsol, and corrected for its size", "program": "VASP 6.6.1, with our DFT code for the band gap and the permittivities, and pydefect 0.10.1 for the correction", "known_error": "Twenty donors' levels were 0.13 eV from measured ones on average, but the eight deeper than 0.1 eV were 0.3 off and the worst 1.2."}, "notes": ["Charges from +1 to −1 were calculated, in a supercell of 76 atoms whose images lie 10.5 Å apart. There, at one k-point, VASP relaxed ten defect structures with PBEsol, and then, with r²SCAN, the best at each charge that the defect held. A relaxation stops, often at its first step in the second functional, once it is predicted to gain under 4 meV more in the first or 8 meV in the second, and that gain is counted. One that runs out of steps may have up to 50 meV left. The size correction (after Kumagai and Oba) uses a static permittivity of 5.5 to 6.1 by axis.", "This Ba has its usual valence at a charge of +1, so at −1 the last electrons may be trapped on the host's atoms beside it. Only the nearest neighbours are listed, so longer bonds may be left out.", "The remaining notes are on the crystal's structure and ground state.", "The gap in r²SCAN is typically 20 to 30% too narrow, by our tests."], "caution": "Some of these results are doubtful; see the notes after them.", "structure": {"cell": {"a": 7.441, "c": 10.164}, "sites": [["K", "4e", 0, 0, 0.1737], ["Sr", "2c", 0, 0.5, 0.25], ["P", "8g", 0.1586, 0.2193, 0.5338], ["O", "8g", 0.0535, 0.8045, 0.5651], ["O", "8g", 0.1134, 0.6926, 0.0415], ["O", "8g", 0.1887, 0.7521, 0.3369]], "relaxed_in": "r²SCAN", "starting_structure": "a measured one from the Crystallography Open Database"}, "values": {"host_band_gap_eV": 7.64, "stable_charges": [1, -1], "transition_levels": [{"charges": "+1/-1", "above_valence_band_eV": 5.83, "below_conduction_band_eV": 1.82}]}, "ground_state": {"method": "r²SCAN", "program": "our DFT code", "energy_above_hull_meV_per_atom": 0, "magnetic_order": "none"}, "notes_on_the_results": {"notes": ["VASP then ran HSE06 on three of the defect's structures and on the perfect cell, with the atoms held. Those are the states that were stable in r²SCAN or might become so, and the hybrid hasn't tested any other charge. The valence-band top is the perfect cell's highest level, moved by r²SCAN's step from its k-point to the true top, and the gap of 7.6 eV is HSE06's by our DFT code.", "As the Fermi level rises through the gap, the defect's charge goes from +1 to −1. (+1/−1) lies 5.83 eV above the valence-band top and 1.82 eV below the conduction-band bottom. It takes more than one electron at once (negative U), and there the charge 0 lies 1.18 eV higher.", "Counting from the valence-band top, the study from r²SCAN's energies, in the same gap, has (+1/−1) at 5.72 eV.", "At a charge of +1, it has 10 O at 2.73 to 3.16 Å, where K had 10 O at 2.78 to 3.28 Å. At a charge of −1, it has 10 O at 2.71 to 3.21 Å and 1 P at 3.27 Å, where K had 10 O at 2.78 to 3.28 Å, and one P atom has moved 1.4 Å off its site.", "HSE06 often makes so wide a gap too narrow, by a few tenths of an eV or, in the widest, by over 2 eV, so levels may lie further from one edge or both than is given, and one just inside the true gap may be missed."]}, "run_times": {"this_property": ["Our DFT code, r²SCAN single point (19 atoms, 45 k-points): 7 s on 4 vCPUs (Intel Xeon).", "Our DFT code, HSE06 single point with band energies (19 atoms, 16 k-points, bands at 1 k-point): 42 s on 16 vCPUs (Intel Xeon).", "Our DFT code, r²SCAN single point with band energies (19 atoms, 4×4×4 k-mesh, bands at 4 k-points): 13 s on 4 vCPUs (Intel Xeon).", "Our DFT code, r²SCAN DFPT Γ-point phonons, permittivity and Born charges with their ground state (19 atoms, 45 k-points): 7.2 min on 16 vCPUs (Intel Xeon).", "pydefect, finite-size charge corrections, 11 runs: 2 to 5 s each on 4 vCPUs (AMD EPYC), summing to 28 s.", "Its runs, timed or not, include those on the perfect crystal, and the semilocal search for the defect's structures."]}}